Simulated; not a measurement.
{"formula": "K2ThBr8", "space_group": "C2/m", "property": "band gap", "method": {"name": "HSE06, without phonons or spin–orbit coupling, but for the values that name the coupling", "program": "dft", "known_error": "In our tests on 150 semiconductors to which it gave 1 to 4 eV, HSE06 missed the measured gap by 0.3 eV on average, and was up to about 1 eV too narrow in ionic ones."}, "notes": ["HSE06's band edges were sought on its k-mesh, at points where the ground state's bands lie at or near their edges, and where its own levels pointed to a narrower gap. So a place that symmetry doesn't fix is usually taken from those bands, and is only rough.", "The change that spin–orbit coupling makes to the gap is from HSE06 made self-consistent with it.", "Coordinates of k are in the reciprocal axes of the conventional cell."], "values": {"band_gap_eV": 3.15, "gap_type": "indirect", "valence_top_at": "zone-boundary point k = (0, 1, 0)", "conduction_bottom_at": "zone-boundary point k = (0.5, 0.5, −0.5)", "least_direct_gap_eV": 3.23, "least_direct_gap_at": "near k = (0.62, 0, 0.05)", "band_gap_with_spin_orbit_eV": 3.12, "least_direct_gap_with_spin_orbit_eV": 3.19}, "structure": {"cell": {"a": 11.251, "b": 11.083, "c": 8.135, "beta": 122.88}, "sites": [["K", "4i", 0.2062, 0, 0.6231], ["Th", "2a", 0, 0, 0], ["Br", "4i", 0.296, 0, 0.3012], ["Br", "4i", 0.4419, 0, 0.0881], ["Br", "8j", 0.0334, 0.1724, 0.7692]], "relaxed_in": "r²SCAN+rVV10", "starting_structure": "a calculated one from the Alexandria database"}, "ground_state": {"method": "r²SCAN+rVV10", "program": "dft", "energy_above_hull_meV_per_atom": 70, "band_gap_eV": 2.32, "band_gap_with_spin_orbit_eV": 2.29, "magnetic_order": "none"}, "run_times": {"this_property": ["HSE06 single point with band energies, 2 runs (11 atoms): 13 s (3×3×3 k-mesh, bands at 8 k-points) and 16 s (12 k-points, bands at 3 k-points) on 16 vCPUs (Intel Xeon).", "HSE06+SOC single point with band energies (11 atoms, 12 k-points, bands at 3 k-points): 63 s on 16 vCPUs (Intel Xeon).", "Together these used 25 vCPU-minutes."]}}